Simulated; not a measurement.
{"formula": "Cu4O(PO4)2", "space_group": "Pnma", "property": "electric field gradients and quadrupole couplings", "method": {"name": "r²SCAN+U (U = 3 eV on Cu)", "program": "dft", "known_error": "In our tests on 74 crystals, none a known magnet or with a U, 83 quadrupole couplings lay typically 10% from the measured ones, but small ones can be far off, and in four salts with nearly degenerate d orbitals Fe's Mössbauer splittings were mostly 1.6 to 3 times too large."}, "notes": ["The gradients are for atoms at rest. Vzz is the tensor's principal value of largest size. A coupling is the size of eQVzz/h, for the isotope's tabulated quadrupole moment Q (Stone, IAEA, INDC(NDS)-0833, 2021). A site's number counts its element's sites in the structure's order.", "The remaining notes are on the crystal's structure and ground state.", "In our tests on ten oxides and oxychlorides of divalent Cu, the gap in r²SCAN with a U missed measured ones by 0.4 eV on average, and was from 1.0 too narrow to 0.4 too wide.", "r²SCAN+U can choose the wrong magnetic order, or give one to a crystal that really has none."], "caution": "Some of these results are doubtful; see the notes after them.", "structure": {"cell": {"a": 8.101, "b": 6.241, "c": 13.505}, "sites": [["Cu", "4c", 0.0698, 0.25, 0.0847], ["Cu", "4c", 0.3574, 0.25, 0.9435], ["Cu", "8d", 0.1451, 0.0055, 0.6562], ["P", "4c", 0.1566, 0.25, 0.4192], ["P", "4c", 0.4976, 0.25, 0.658], ["O", "4c", 0.092, 0.25, 0.5282], ["O", "4c", 0.0978, 0.25, 0.7433], ["O", "4c", 0.1206, 0.25, 0.9286], ["O", "4c", 0.3015, 0.25, 0.0882], ["O", "4c", 0.3413, 0.25, 0.4201], ["O", "8d", 0.0926, 0.0454, 0.366], ["O", "8d", 0.1104, 0.548, 0.153]], "relaxed_in": "r²SCAN+U (U = 3 eV on Cu)", "starting_structure": "a calculated one from the Materials Project"}, "values": {"sites": {"Cu1": {"Vzz_1e21_V_per_m2": 18.1, "asymmetry": 0.25, "Vzz_axis": "along a (towards a neighbouring O)", "isotope": "63Cu", "quadrupole_coupling_size_MHz": 96.3, "highest_NQR_line_MHz": 48.7}, "Cu2": {"Vzz_1e21_V_per_m2": 21.2, "asymmetry": 0.41, "Vzz_axis": "towards a neighbouring O", "isotope": "63Cu", "quadrupole_coupling_size_MHz": 113, "highest_NQR_line_MHz": 57.9}, "Cu3": {"Vzz_1e21_V_per_m2": -14.5, "asymmetry": 0.02, "isotope": "63Cu", "quadrupole_coupling_size_MHz": 77.2, "highest_NQR_line_MHz": 38.6}, "P1": {"Vzz_1e21_V_per_m2": 1.18, "asymmetry": 0.82}, "P2": {"Vzz_1e21_V_per_m2": 1.09, "asymmetry": 0.39}, "O1": {"Vzz_1e21_V_per_m2": 8.93, "asymmetry": 0.6, "isotope": "17O", "quadrupole_coupling_size_MHz": 5.53, "highest_NQR_line_MHz": 1.56}, "O2": {"Vzz_1e21_V_per_m2": 9.71, "asymmetry": 0.97, "isotope": "17O", "quadrupole_coupling_size_MHz": 6.01, "highest_NQR_line_MHz": 1.6}, "O3": {"Vzz_1e21_V_per_m2": 9.8, "asymmetry": 0.7, "isotope": "17O", "quadrupole_coupling_size_MHz": 6.07, "highest_NQR_line_MHz": 1.69}, "O4": {"Vzz_1e21_V_per_m2": -2.17, "asymmetry": 0.97, "isotope": "17O", "quadrupole_coupling_size_MHz": 1.35, "highest_NQR_line_MHz": 0.358}, "O5": {"Vzz_1e21_V_per_m2": 11.4, "asymmetry": 0.06, "isotope": "17O", "quadrupole_coupling_size_MHz": 7.08, "highest_NQR_line_MHz": 2.12}, "O6": {"Vzz_1e21_V_per_m2": 8.54, "asymmetry": 0.8, "isotope": "17O", "quadrupole_coupling_size_MHz": 5.28, "highest_NQR_line_MHz": 1.44}, "O7": {"Vzz_1e21_V_per_m2": 9.69, "asymmetry": 0.71, "isotope": "17O", "quadrupole_coupling_size_MHz": 6.0, "highest_NQR_line_MHz": 1.67}}}, "ground_state": {"method": "r²SCAN+U", "program": "dft", "energy_above_hull_meV_per_atom": 3, "magnetic_order": "ferrimagnetic", "kind_of_order_is_decided_in_this_method": false}, "notes_on_the_results": {"notes": ["By Löwdin's projections, Cu1's d orbitals hold 9.23 electrons, and dxy + dx²−y² − (dxz + dyz)/2 − dz² is +0.73, with z along the axis of Vzz; Cu2's d orbitals hold 9.25 electrons, and dxy + dx²−y² − (dxz + dyz)/2 − dz² is +0.69, with z along the axis of Vzz; Cu3's d orbitals hold 9.26 electrons, and dxy + dx²−y² − (dxz + dyz)/2 − dz² is −0.66, with z along the axis of Vzz. These counts move charge from anions to cations, so they compare only between sites with like neighbours, and to about 0.03 electron. A positive imbalance makes Vzz more positive, but uneven p orbitals, which aren't counted, often outweigh it.", "The gradients are those of the magnetic state, whose order, uneven filling of the orbitals or slight distortion can give a site a gradient or an asymmetry that the structure's symmetry forbids. Where it makes a site's atoms differ, the largest is given. Vzz runs from −2.17 to +2.10 at O4 and from +9.40 to +9.69 at O7. An NQR line leaves out the hyperfine field of that order, which would split it.", "Where the asymmetry is near 1, Vzz's sign and axis say little.", "The remaining notes are on the crystal's structure and ground state.", "The magnetic order is undecided, since the lowest states are too close to rank with confidence.", "The gap depends on the order: in r²SCAN+U and on the same k-points, another state, with opposed spins and no net moment, has a gap that is 0.07 eV wider.", "In its magnetic order, a distortion shifts atoms by up to 0.02 Å, which is averaged out in the structure that is given.", "The electrons with a U may settle in several states, and this is the lowest that a search found in this cell."]}, "run_times": {"this_property": ["r²SCAN+U single point with electric field gradients (60 atoms, 64 k-points, spin-polarised): 6.1 min on 16 vCPUs (AMD EPYC).", "r²SCAN+U single point (60 atoms, 64 k-points, spin-polarised): 6.8 min on 16 vCPUs (AMD EPYC).", "Together these used 3.4 vCPU-hours."]}}